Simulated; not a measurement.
{"formula": "Pd5GaAs", "space_group": "P4/mmm", "property": "electric field gradients and quadrupole couplings", "method": {"name": "r²SCAN", "program": "dft", "known_error": "In our tests on 74 crystals, 83 quadrupole couplings of various elements lay typically 10% from the measured ones, and within 25% four times in five, though small ones can be far off."}, "notes": ["The gradients are for atoms at rest. Vzz is the tensor's principal value of largest size. A coupling is the size of eQVzz/h, for the isotope's tabulated quadrupole moment Q (Stone, IAEA, INDC(NDS)-0833, 2021). A site's number counts its element's sites in the structure's order."], "caution": "Some of these results are doubtful; see the notes after them.", "values": {"sites": {"Pd1": {"Vzz_1e21_V_per_m2": null}, "Pd2": {"Vzz_1e21_V_per_m2": null}, "Ga": {"Vzz_1e21_V_per_m2": -0.94, "asymmetry": 0.0, "isotope": "69Ga", "quadrupole_coupling_size_MHz": 3.89, "highest_NQR_line_MHz": 1.94}, "As": {"Vzz_1e21_V_per_m2": -0.25, "asymmetry": 0.0, "Vzz_axis": "along c", "isotope": "75As", "quadrupole_coupling_size_MHz": 1.86, "highest_NQR_line_MHz": 0.93}}}, "structure": {"cell": {"a": 3.957, "c": 6.888}, "sites": [["Pd", "1a", 0, 0, 0], ["Pd", "4i", 0, 0.5, 0.2787], ["Ga", "1c", 0.5, 0.5, 0], ["As", "1b", 0, 0, 0.5]], "relaxed_in": "r²SCAN", "starting_structure": "a calculated one from the Materials Project"}, "ground_state": {"method": "r²SCAN", "program": "dft", "energy_above_hull_meV_per_atom": 0, "magnetic_order": "none"}, "notes_on_the_results": {"notes": ["In 10²¹ V/m², Vzz comes out as −5.67 (asymmetry 0.00) at Pd1 and −2.86 (asymmetry 0.98) at Pd2. That isn't given as a value, since it's what is left of large parts that cancel, on which our codes have disagreed.", "At As, a coarser mesh of k-points changes the gradient by 7%.", "By Löwdin's projections, As's p orbital along the axis of Vzz holds 1.20 electrons, and the two across it 1.18 each on average. These counts move charge from anions to cations, so they compare only between sites with like neighbours, and to about 0.03 electron. So small an imbalance says little about the gradient.", "At Ga, a coarser mesh of k-points may change the gradient by up to a quarter, or by 0.04 × 10²¹ V/m² where it is small.", "Where the asymmetry is near 1, Vzz's sign and axis say little."]}, "run_times": {"this_property": ["r²SCAN single point with electric field gradients (7 atoms, 3,600 k-points): 10 s on 16 vCPUs (AMD EPYC).", "r²SCAN single point with electric field gradients (7 atoms, 1,728 k-points): 12 s on 4 vCPUs (AMD EPYC).", "r²SCAN single point (7 atoms, 810 k-points): 9 s on 4 vCPUs (AMD EPYC).", "Together these used 4.1 vCPU-minutes."]}}